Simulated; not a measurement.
{"formula": "C13H15NO5", "space_group": "P-1", "property": "spin–orbit splittings at the band edges", "method": {"name": "r²SCAN with spin–orbit coupling", "program": "dft", "known_error": "In our tests on 11 semiconductors with no atom heavier than tellurium, r²SCAN's split-off energies were typically 5% under the measured ones (in Carrier and Wei, arXiv:cond-mat/0403409), while its gaps are usually too narrow, and its spin splittings have had only one test against measurement (Sakano et al., arXiv:1205.3005)."}, "notes": ["The bands, and so the gap, were made self-consistent with spin–orbit coupling, with no atom moved.", "The crystal has an inversion, which with time reversal keeps every level twofold, so no band's spins are split.", "Coordinates of k are in the reciprocal axes of the conventional cell.", "The remaining notes are on the crystal's structure and ground state.", "In a crystal of molecules, the gap in r²SCAN+rVV10 was typically 35 to 45% narrower than by G₀W₀ in our tests."], "structure": {"cell": {"a": 6.566, "b": 8.144, "c": 12.24, "alpha": 85.35, "beta": 79.32, "gamma": 66.62}, "sites": [["C", "2i", 0.043, 0.1195, 0.1703], ["C", "2i", 0.0703, 0.2106, 0.0729], ["C", "2i", 0.0789, 0.6361, 0.0976], ["C", "2i", 0.0922, 0.7351, -0.0027], ["C", "2i", 0.1482, 0.5646, 0.6145], ["C", "2i", 0.151, 0.9189, 0.7986], ["C", "2i", 0.2183, 0.69, 0.4283], ["C", "2i", 0.2431, 0.5883, 0.161], ["C", "2i", 0.2806, 0.7794, 0.9653], ["C", "2i", 0.3145, 0.8686, 0.8665], ["C", "2i", 0.3498, 0.0551, 0.6653], ["C", "2i", 0.4349, 0.1, 0.3839], ["C", "2i", 0.4288, 0.643, 0.1315], ["H", "2i", 0.0657, 0.4003, 0.8779], ["H", "2i", -0.0171, 0.5702, 0.6066], ["H", "2i", 0.0286, 0.8262, 0.5697], ["H", "2i", 0.065, 0.6899, 0.4066], ["H", "2i", 0.1655, 0.0765, 0.2261], ["H", "2i", 0.2185, 0.2415, 0.0478], ["H", "2i", 0.1584, 0.5764, 0.7009], ["H", "2i", 0.2558, 0.7998, 0.386], ["H", "2i", 0.2426, 0.5087, 0.2362], ["H", "2i", 0.3109, 0.7422, 0.5721], ["H", "2i", 0.279, 0.4402, 0.5803], ["H", "2i", 0.3553, 0.5617, 0.4067], ["H", "2i", 0.3031, 0.1522, 0.5981], ["H", "2i", 0.3808, 0.1204, 0.7315], ["H", "2i", 0.4641, 0.8979, 0.8459], ["O", "2i", 0.1612, 1.0078, 0.7012], ["O", "2i", 0.2642, 0.0616, 0.404], ["O", "2i", 0.422, 0.382, 0.8154], ["O", "2i", 0.4443, 0.2453, 0.4037], ["O", "2i", 0.4403, 0.7353, 0.0313], ["N", "2i", 0.1796, 0.7171, 0.5498]], "relaxed_in": "r²SCAN+rVV10", "starting_structure": "a measured one from the Crystallography Open Database"}, "values": {"r²SCAN_gap_without_the_coupling_eV": 2.69, "r²SCAN_gap_with_the_coupling_eV": 2.69, "valence_top_at": "zone-boundary point k = (0, 0.5, 0)", "conduction_bottom_at": "zone-boundary point k = (0, 0, 0.5)", "valence_spin_splitting_meV": 0, "valence_spin_splitting_coefficient_α_eV_Å": 0, "conduction_spin_splitting_meV": 0, "conduction_spin_splitting_coefficient_α_eV_Å": 0}, "ground_state": {"method": "r²SCAN+rVV10", "program": "dft", "energy_above_hull_meV_per_atom": 191, "magnetic_order": "none"}, "notes_on_the_results": {"notes": ["Without the coupling, neither edge is a threefold level that lies clear of the other bands, so no split-off energy is given.", "The remaining notes are on the crystal's structure and ground state.", "Its volume ends 7% smaller than in the measured structure from which it began. The calculation leaves out thermal and zero-point expansion."]}, "run_times": {"this_property": ["r²SCAN single point, 2 runs (68 atoms): 15 s (18 k-points) and 31 s (80 k-points) on 16 vCPUs (Intel Xeon).", "r²SCAN single point with band energies, 2 runs (68 atoms, 18 k-points): 47 s (bands at 110 k-points) and 48 s (bands at 51 k-points) on 16 vCPUs (Intel Xeon).", "r²SCAN+SOC single point with band energies (68 atoms, 18 k-points, with a search for the band edges over many further k-points): 35 s on 16 vCPUs (Intel Xeon).", "Together these used 47 vCPU-minutes."]}}